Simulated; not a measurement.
{"kind": "a ferroelectric domain wall in a random alloy", "material": "Al₀.₆₆₇Mg₀.₁₆₇Hf₀.₁₆₇N", "phase": "wurtzite (P6₃mc), whose non-polar parent has flat hexagonal layers. That phase is assumed, and needn't be the stable one, nor switch in practice", "condition": "on its own relaxed lattice", "wall": "180° wall on (11-20), the armchair inversion boundary", "method": "Plane-wave PAW DFT at 0 K, with no applied field and no zero-point energy, in the DFT code, whose builds are named with the runs below. The main method is r²SCAN+rVV10, on whose forces the structures were relaxed. The periodic cell has 240 sites and two walls, and is 24 Å long. It holds one random arrangement (number 1), with the guests spread evenly over the planes, and its lattice is the single domain's, relaxed in the host's shape. The wall's energy is the mean of four walls, from two cells in which the domains have changed places, so that the alloy's local preference for either domain cancels. One wall was then put at four places, 1.6 Å apart, which climbing elastic bands join, with the wall held flat, so that all the rows of atoms in one plane reverse together. A wall that moves row by row meets lower barriers. The learned potential PET-MAD proposed starts and steps. It relaxed 6 shaken copies of each single domain, 11 of each place of the wall and several starting paths for each band, and DFT tried the lowest. A copy of a single domain in which a row had reversed wasn't counted, though in a rich alloy one can be lower. The values in r²SCAN, PBEsol, LDA and HSE06 are single points on the main method's structures, stretched as each one's lattice of the pure host is, which tend to agree better than separate relaxations would. In a rich alloy the pure host's stretch leaves the other methods under stress. The DFT code's energies are on a shifted 2×2×1 k-mesh, at a cutoff of 540 eV (510 in HSE06). Its search for lower electronic states was on for each of those points, which were closed shells, without spin.", "numerical_checks": "One arrangement in a small cell is only a sample. Along one series of AlScN the wall's energy strayed from a smooth trend by up to about 20%. Barriers hold only for the cell that is named, since in AlN eight lone defects' effects on one changed by 100% of their mean size, on average, in a cell of twice the area.", "series": ["The 180° wall on (11-20), the armchair inversion boundary, in AlN alloyed with Mg and Hf in the ratio 1:1, in arrangement 1, changing the share of its Al that is replaced", "The 180° wall on (11-20), the armchair inversion boundary, in AlN with about 33% of its Al replaced, in arrangement 1, changing the guests"], "lab_check": "No measured barrier or binding energy was found, nor any directly measured wall energy, so those are unchecked. The main method met five of six marks on walls' structure and gap, which were set beforehand. At GaN's (10-10) wall one domain's Ga layers lie 7.5 pm along c from the other's N layers, against a measured 8 ± 1 (7% less), and the wall expands by 4.7 pm, against 0 ± 4, which is the miss (1.7% of the planes' spacing; Labat et al., doi:10.1021/acsnano.5b03857). That plane is lower than (11-20), as is seen. The gap there is unchanged within 0.4%, where luminescence suggests a fall of 0.55% (arXiv:1607.04036). That met its mark only barely, so small changes of a gap shouldn't be trusted. In GaN with 31% Sc, the steps between facing columns are 2% larger for the metals, and 15% smaller for N, than those imaged in a film that its authors modelled at that share (arXiv:2312.08645).", "wall_energy_mJ_per_m2": {"r²SCAN+rVV10": 248, "r²SCAN": 238, "PBEsol": 237, "LDA": 247, "HSE06": 235}, "mean_barrier_of_the_three_steps_in_both_directions_mJ_per_m2": {"r²SCAN+rVV10": 158, "r²SCAN": 159, "PBEsol": 142, "LDA": 148, "HSE06": 157}, "agreement": "The methods agree on the sign of the wall's energy, and span 5% of the largest value. The methods agree on the sign of the mean barrier to one step of the wall, and span 11% of the largest value.", "frame": "The wall lies in the xy plane, with the domain A above it and B below, and a step moves it upwards, so that B grows. From the non-polar parent, A's cations are shifted against its anions towards +x, and B's towards −x, and at a 90° wall both towards +z as well. A row is a line of atoms along x.", "steps": [{"band": 1, "cations_in_the_rows_that_reverse": {"Al": 6, "Mg": 1, "Hf": 1}, "barrier_upwards_and_downwards_eV": {"r²SCAN+rVV10": [0.891, 1.026], "r²SCAN": [0.904, 1.034], "PBEsol": [0.814, 0.92], "LDA": [0.832, 0.947], "HSE06": [0.885, 1.02]}}, {"band": 2, "cations_in_the_rows_that_reverse": {"Mg": 2, "Al": 5, "Hf": 1}, "barrier_upwards_and_downwards_eV": {"r²SCAN+rVV10": [1.44, 1.341], "r²SCAN": [1.457, 1.345], "PBEsol": [1.292, 1.2], "LDA": [1.339, 1.255], "HSE06": [1.422, 1.329]}}, {"band": 3, "cations_in_the_rows_that_reverse": {"Al": 5, "Hf": 2, "Mg": 1}, "barrier_upwards_and_downwards_eV": {"r²SCAN+rVV10": [0.782, 1.18], "r²SCAN": [0.789, 1.192], "PBEsol": [0.699, 1.086], "LDA": [0.719, 1.105], "HSE06": [0.783, 1.182]}}], "in_r²SCAN+rVV10": {"lattice_Å": {"a": 3.235, "c": 5.033}, "shift_between_the_domains_as_a_share_of_the_pure_host's": 0.945, "wall's_area_in_the_cell_Å2": 112.8, "pure_host's_wall_energy_mJ_per_m2": 299, "bonds_and_charges": {"about": "An ion's neighbours are the counter-ions within 1.27 times the mean of its three shortest bonds.", "in_a_single_domain": {"Al": {"ions_by_number_of_neighbours": {"4": 80}, "shortest_mean_longest_bond_Å": [1.787, 1.909, 2.064], "least_and_most_Bader_charge": [2.48, 2.5]}, "N": {"least_and_most_Bader_charge": [-2.5, -1.94]}, "Mg": {"ions_by_number_of_neighbours": {"4": 20}, "shortest_mean_longest_bond_Å": [1.92, 2.06, 2.185], "least_and_most_Bader_charge": [1.69, 1.7]}, "Hf": {"ions_by_number_of_neighbours": {"4": 20}, "shortest_mean_longest_bond_Å": [1.947, 2.042, 2.142], "least_and_most_Bader_charge": [2.29, 2.34]}}, "within_2.9_Å_of_the_walls": {"Al": {"ions_by_number_of_neighbours": {"4": 43}, "shortest_mean_longest_bond_Å": [1.794, 1.904, 2.064], "least_and_most_Bader_charge": [2.49, 2.51]}, "N": {"least_and_most_Bader_charge": [-2.5, -2.04]}, "Mg": {"ions_by_number_of_neighbours": {"4": 10}, "shortest_mean_longest_bond_Å": [1.903, 2.055, 2.182], "least_and_most_Bader_charge": [1.69, 1.7]}, "Hf": {"ions_by_number_of_neighbours": {"4": 11}, "shortest_mean_longest_bond_Å": [1.966, 2.046, 2.12], "least_and_most_Bader_charge": [2.3, 2.36]}}}}, "gap_on_the_k-mesh,_which_misses_Γ,_in_a_single_domain_and_with_the_walls_eV": {"r²SCAN+rVV10": [2.43, 2.38], "HSE06": [3.23, 3.19]}, "structure_in_r²SCAN+rVV10": {"about": "The atoms within 2.9 Å of the plane where the domains were joined, in Å.", "cell": [[10.066, 0.0, 0.0], [0.0, 11.207, 0.0], [0.023, 2.788, 24.327]], "atoms": ["Al -0.244 4.583 -2.427", "Al 2.227 6.381 -2.431", "N 0.318 6.435 -2.452", "N 2.691 4.560 -2.447", "Hf -0.105 10.218 -2.539", "Al 2.233 0.971 -2.427", "N 0.344 1.015 -2.471", "N 2.606 10.259 -2.379", "Mg 4.769 4.540 -2.369", "Al 7.324 6.355 -2.375", "N 5.458 6.550 -2.278", "N 7.955 4.641 -2.360", "Hf 4.693 10.224 -2.410", "Al 7.302 0.934 -2.560", "N 5.411 0.847 -2.596", "N 7.847 10.233 -2.535", "Al -0.179 1.955 -0.906", "Al 2.258 3.662 -0.843", "N 0.327 3.713 -0.838", "N 2.701 1.823 -0.848", "Al -0.187 7.220 -0.824", "Al 2.152 9.151 -0.865", "N 0.178 9.087 -0.890", "N 2.761 7.378 -0.873", "Mg 4.808 1.884 -0.917", "Al 7.279 3.729 -0.851", "N 5.468 3.664 -0.779", "N 7.926 1.873 -1.054", "Al 4.709 7.354 -0.772", "Hf 7.466 9.118 -0.821", "N 5.373 9.175 -0.748", "N 7.964 7.186 -0.819", "Mg 0.303 10.254 0.809", "Al 2.910 0.843 0.720", "N -0.146 1.059 0.829", "N 2.408 10.224 0.652", "Al 0.386 4.584 0.859", "Al 2.897 6.382 0.837", "N -0.095 6.392 0.857", "N 2.336 4.576 0.853", "Al 5.466 10.169 0.897", "Hf 7.892 1.011 0.793", "N 4.874 0.700 0.794", "N 7.418 10.262 0.839", "Mg 5.434 4.686 0.896", "Al 8.042 6.293 0.892", "N 4.756 6.600 0.873", "N 7.608 4.493 0.873", "Al 0.404 7.274 2.452", "Hf 2.877 9.239 2.349", "N -0.031 9.133 2.450", "N 2.283 7.346 2.321", "Al 0.490 1.917 2.414", "Al 2.876 3.708 2.461", "N -0.120 3.681 2.471", "N 2.440 1.754 2.381", "Al 5.524 7.292 2.415", "Mg 7.934 9.145 2.472", "N 4.992 9.285 2.487", "N 7.364 7.285 2.259", "Hf 5.288 1.840 2.453", "Al 8.024 3.738 2.511", "N 4.737 3.726 2.585", "N 7.351 1.886 2.579"]}, "run_times": ["r²SCAN+rVV10 relaxation of the unit cell, with starts or steps proposed by the learned potential PET-MAD, and its Berry phases (4 atoms): 26 s on 8 vCPUs (AMD EPYC).", "r²SCAN+rVV10 relaxations and elastic bands of a clean wall in the DFT code, with starts or steps proposed by the learned potential PET-MAD (60 atoms): 322 s on 8 vCPUs (AMD EPYC).", "r²SCAN+rVV10 single points, with a search for lower electronic states (60 atoms): 61 s on 8 vCPUs (AMD EPYC).", "r²SCAN+rVV10 relaxations of the alloy's two single domains, in the DFT code, with starts or steps proposed by the learned potential PET-MAD (240 atoms): 630 s on 16 vCPUs (Intel Xeon 6975P-C).", "r²SCAN+rVV10 relaxations of the alloy with the wall at one place, in the DFT code, with starts or steps proposed by the learned potential PET-MAD, 5 runs (240 atoms): 345 to 597 s each on 16 vCPUs (AMD EPYC, AMD EPYC 9755, Intel Xeon, Intel Xeon Platinum 8488C).", "r²SCAN+rVV10 elastic bands of one step of the wall, in the DFT code, with starts or steps proposed by the learned potential PET-MAD, 3 runs (240 atoms): 1,495 to 7,224 s each on 16 vCPUs (AMD EPYC, Intel Xeon).", "r²SCAN+rVV10 elastic band in the DFT code, repeated with more images, with starts or steps proposed by the learned potential PET-MAD (240 atoms): 4,222 s on 16 vCPUs (Intel Xeon).", "r²SCAN+rVV10 single points, with a search for lower electronic states (240 atoms): 2,327 s on 16 vCPUs (Intel Xeon).", "r²SCAN relaxation of the unit cell, with starts or steps proposed by the learned potential PET-MAD, and its Berry phases (4 atoms): 22 s on 8 vCPUs (AMD EPYC).", "r²SCAN single points, with a search for lower electronic states (240 atoms): 2,143 s on 16 vCPUs (AMD EPYC).", "PBEsol relaxation of the unit cell, with starts or steps proposed by the learned potential PET-MAD, and its Berry phases (4 atoms): 20 s on 8 vCPUs (AMD EPYC).", "PBEsol single points, with a search for lower electronic states (240 atoms): 782 s on 16 vCPUs (Intel Xeon).", "LDA relaxation of the unit cell, with starts or steps proposed by the learned potential PET-MAD, and its Berry phases (4 atoms): 17 s on 8 vCPUs (AMD EPYC).", "LDA single points, with a search for lower electronic states (240 atoms): 827 s on 16 vCPUs (AMD EPYC 9755).", "HSE06 relaxation of the unit cell, with starts or steps proposed by the learned potential PET-MAD (4 atoms): 19 s on 8 vCPUs (AMD EPYC).", "HSE06 single points, with a search for lower electronic states (240 atoms): 232 s on one H100."]}